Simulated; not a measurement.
{"formula": "SrPd2Al9", "space_group": "I4_1/amd", "property": "surface energy and work function", "of": {"face": "(1 1 0)", "terminations": ["SrAl, with 2 Al at 0.60 Å beneath it as cut", "2 Al, with 2 Al at 0.73 Å and 2 Pd at 1.30 Å beneath it as cut"]}, "method": {"name": "r²SCAN on a slab", "program": "dft", "known_error": "In our r²SCAN tests, work functions were 0.2 eV too low on average and up to 0.7 (37 faces of 16 crystals), and five elements' mean surface energies within 21% of measurement; compounds' are untested."}, "notes": ["The surface stress is rough: in our test on one face of a metal, it went from 0.8 to 1.9 N/m with the mesh and the thickness.", "The cut breaks 29.2 Al–Al (2.74 to 2.99 Å), 14.6 Sr–Al (3.38 to 3.50 Å), 11.0 Pd–Al (2.62 to 2.84 Å) and 3.7 Sr–Pd (3.81 Å) bonds per nm², for the two new faces together.", "The slab's two sides differ, so its energy and stress are their means, and any pair of numbers is in the order of the terminations.", "The slab is bare and stoichiometric. A learned potential (PET-OMat) chose its cut and starting positions, from which r²SCAN relaxed it, with its middle held. A reconstruction may have been missed, and no other thickness was tried."], "structure": {"origin_choice": 2, "cell": {"a": 10.784, "c": 7.174}, "sites": [["Sr", "4a", 0, 0.75, 0.125], ["Pd", "8d", 0, 0, 0.5], ["Al", "4b", 0, 0.25, 0.375], ["Al", "32i", 0.1228, 0.0478, 0.1847]], "relaxed_in": "r²SCAN", "starting_structure": "a calculated one from the Alexandria database", "slab": {"atoms": 48, "thickness_A": 15.3, "surface_cell": {"a": 7.17, "b": 8.43, "gamma": 64.8}}}, "values": {"mean_surface_energy_J_per_m2": 1.02, "work_function_eV": [3.43, 4.29], "mean_tensile_surface_stress_averaged_over_directions_N_per_m": 1.9, "outer_atoms_move_out_from_slab_middle_A": [{"Sr": -0.04, "Al": -0.16}, {"Al": -0.15}]}, "ground_state": {"method": "r²SCAN", "program": "dft", "energy_above_hull_meV_per_atom": 22, "magnetic_order": "none"}, "notes_on_the_results": {"notes": ["Another cut of this face gives 0.98 J/m²."]}, "run_times": {"this_property": ["The learned potential PET-OMat, first guess at the structure, which DFT may not use (24 atoms): 7 s on 4 vCPUs (Intel Xeon).", "The learned potential PET-OMat, screening and relaxations of candidate slabs, 5 runs: from 63 s (at most 112 atoms, 1 face) to 4.2 min (at most 112 atoms, 10 faces) on 16 vCPUs (Intel Xeon), summing to 11 min.", "r²SCAN relaxation in a fixed cell, 7 runs (cell with vacuum): from 47 s (48 atoms, 25 k-points, 6 steps) to 4.1 min (96 atoms, 15 k-points, 5 steps) on 16 vCPUs, summing to 14 min.", "r²SCAN single point, 12 runs: from 21 s (24 atoms, 539 k-points) to 4.0 min (96 atoms, 28 k-points, cell with vacuum) on 16 vCPUs, summing to 21 min.", "Together these used 12 vCPU-hours.", "These runs were for 7 cuts of its faces together."]}}